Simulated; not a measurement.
{"molecule": "IrH(CO)3", "what": "The cross section and rate for the ionisation of tricarbonylhydridoiridium by electrons, with its polarisability, in the gas", "formula": "C3HIrO3", "ligands": {"CO": "carbonyl"}, "about": "Each species is calculated as one molecule in vacuum, in its lowest form found. Molecules are chosen to fill series, and some have never been made.", "series": ["The ions of MH(CO)3, in the gas", "The ions of Ir(CO)3X, in the gas", "The ions of IrH(CO)ₙ, in the gas"], "method": {"structure": "The lowest form found of the neutral, a singlet, from starts that the learned potential OrbMol-v2 proposed. It was relaxed in ωB97X-D3(BJ), in PySCF.", "cross_section": "The binary-encounter-Bethe (BEB) model of Kim and Rudd (Phys. Rev. A 50, 3954), a formula with no fitted constant, on the binding and kinetic energies of Hartree–Fock orbitals from PySCF 2.15.1. Those are in def2-TZVP. The level with the largest share (99%) of the orbital that ωB97X-D3(BJ)'s ion lacks is moved to ωB97M-V's vertical ionisation energy, as is any that lies above that, and the others keep Hartree–Fock's energies, which are often too deep. The rates depend strongly on those levels, so they're rougher than the peak. It's the total over all the ions that a collision gives, but leaves out excitation followed by autoionisation. Orbitals of like energies are listed together. Atoms beyond Ne have that basis uncontracted, and SBKJC core potentials, after Huo and Kim (Chem. Phys. Lett. 319, 576). Ionisation from those cores is left out.", "on_G₀W₀'s_levels": "The same sum, on ωB97X-D3(BJ)'s orbitals in that basis, with their binding energies from PySCF's G₀W₀ (density-fitted, by analytic continuation), and with no level moved. Each estimates a band of the photoelectron spectrum, without spin–orbit coupling, though beyond about 20 eV a real band often breaks up into satellites. Levels that DFT puts deeper than 40 eV only keep DFT's energies, and are marked so. A level's make-up is Löwdin's, in the free atoms' orbitals.", "dipole_and_polarisability": "ωB97M-V without its VV10 term, in PySCF, with all electrons in x2c-TZVPPall and diffuse functions. The polarisability is the electronic part alone, from the dipole in small static fields."}, "checks_against_measurements": ["On 1 measured peak cross section of a transition metal's compound, BEB on Hartree–Fock's levels is off by 0.30 Å² (2.0%), but that is too few to judge. BEB on G₀W₀'s levels is off by 9.7%.", "The rates, and the cross sections away from the peak, aren't checked.", "On 23 measured first photoelectron bands of transition metals' compounds (mostly closed shells), G₀W₀ is off by a mean of 0.25 eV (2.6%) and at most 0.7 eV, which passes the limit of 5% that was set beforehand. Their deeper levels aren't checked.", "On 16 measured polarisabilities (of hydrides, halides, three metallocenes and OsO4), ωB97M-V is off by a mean of 0.31 Å³ (3.6%), which passes the limit of 6% that was set beforehand, as do its trends. It had no case like this one, so this counts as unchecked."], "vertical_ionisation_energy_eV": {"ωB97M-V": 8.52, "PBE0-D3(BJ)": 8.67, "r²SCAN-D4": 8.77, "B2GP-PLYP-D3(BJ)": 8.84, "CCSD(T)": 8.72}, "Hartree–Fock_orbitals_[binding_eV,kinetic_eV,electrons]": [[9.7, 47.0, 2, "moved to the ionisation energy"], [10.8, 54.9, 2], [11.0, 54.7, 2], [11.8, 53.9, 2], [12.0, 28.7, 2], [17.2, 51.8, 2], [18.0, 52.8, 10], [18.4, 50.2, 2], [18.9, 51.0, 2], [20.3, 55.9, 2], [22.4, 69.8, 4], [23.3, 57.8, 2], [41.7, 78.0, 6], [66.5, 59.8, 6], [113.9, 45.7, 2], [310.4, 436.2, 6], [562.6, 794.4, 6]], "BEB_cross_section_Å²": {"10 eV": 0.225, "12 eV": 0.711, "15 eV": 2.03, "20 eV": 4.17, "30 eV": 8.36, "50 eV": 12.2, "70 eV": 13.4, "100 eV": 13.6, "200 eV": 11.4, "500 eV": 7.06, "1000 eV": 4.38}, "its_peak": {"eV": 88, "Å²": 13.6}, "BEB_rate_coefficient_for_Maxwellian_electrons_m³_per_s": {"kT = 2 eV": {"value": 4e-16, "with_the_methods'_highest_and_lowest_ionisation_energies": [3.5e-16, 4e-16]}, "kT = 3 eV": {"value": 2.8e-15, "with_the_methods'_highest_and_lowest_ionisation_energies": [2.6e-15, 2.8e-15]}, "kT = 5 eV": {"value": 1.7e-14, "with_the_methods'_highest_and_lowest_ionisation_energies": [1.6e-14, 1.7e-14]}, "kT = 10 eV": {"value": 8.6e-14, "with_the_methods'_highest_and_lowest_ionisation_energies": [8.4e-14, 8.6e-14]}}, "on_G₀W₀'s_levels": {"G₀W₀_levels_[binding_eV,kinetic_eV,electrons,make-up]": [[8.4, 47.4, 2, "77% Ir 5d, 20% Ir 6s"], [9.3, 55.2, 2, "86% Ir 5d"], [9.8, 55.4, 2, "80% Ir 5d"], [10.6, 55.4, 2, "69% Ir 5d, 22% O 2p"], [11.2, 30.9, 2, "55% H 1s"], [15.1, 53.0, 2, "39% C 2s, 30% C 2p"], [16.3, 53.9, 4, "66% O 2p, 30% C 2p"], [16.7, 53.0, 10, "57% O 2p, 28% C 2p"], [17.7, 62.1, 2, "52% O 2p"], [19.5, 68.6, 4, "48% O 2p, 22% C 2s"], [20.1, 53.3, 2, "31% C 2s"], [35.4, 79.2, 6, "57% O 2s"], [59.4, 60.5, 4, "99% Ir 5p", "DFT's"], [60.3, 60.1, 2, "97% Ir 5p", "DFT's"], [102.9, 46.7, 2, "95% Ir 5s", "DFT's"], [283.8, 435.4, 6, "99% C 1s", "DFT's"], [525.9, 793.7, 6, "100% O 1s", "DFT's"]], "BEB_cross_section_Å²": {"10 eV": 0.348, "12 eV": 1.28, "15 eV": 2.81, "20 eV": 5.7, "30 eV": 10.5, "50 eV": 14.7, "70 eV": 15.9, "100 eV": 15.8, "200 eV": 13.2, "500 eV": 8.05, "1000 eV": 4.96}, "its_peak": {"eV": 83, "Å²": 16.0}, "BEB_rate_coefficient_for_Maxwellian_electrons_m³_per_s": {"kT = 2 eV": 6.1e-16, "kT = 3 eV": 4e-15, "kT = 5 eV": 2.3e-14, "kT = 10 eV": 1.1e-13}, "agreement": "Its first level, at 8.41 eV, is 3% below ωB97M-V's vertical ionisation energy without its spin–orbit shift. Its peak is 17% above that on Hartree–Fock's levels, and its rate at kT = 3 eV is 45% above theirs."}, "in_ωB97M-V": {"dipole_moment_D": 0.54, "mean_polarisability_Å³": 12.8}, "atoms_in_ωB97X-D3(BJ)_Å": "Ir 0.000 0.000 0.000; H -0.453 -1.555 -0.304; C 0.532 1.821 0.357; O 0.844 2.894 0.568; C 0.972 -0.802 1.458; O 1.523 -1.323 2.299; C -1.098 0.389 -1.537; O -1.754 0.562 -2.442", "run_times": ["ωB97X-D3(BJ) relaxations of a neutral species, with its vibrations, and its single points in four functionals and with spin–orbit coupling, and its ions at that structure, its Hartree–Fock orbitals and its dipole in small fields, in PySCF (8 atoms): 868 s on 8 vCPUs (Intel Xeon).", "ωB97X-D3(BJ) single points of a neutral and its cation, with the neutral's Hartree–Fock orbitals and G0W0 levels, in PySCF (8 atoms): 47 s on 8 vCPUs (Intel Xeon)."]}